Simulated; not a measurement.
{"formula": "IrSb", "space_group": "P6_3/mmc", "property": "pair of antisites", "of": {"defect": "Ir and Sb on each other's sites", "charge": 0}, "method": {"name": "r²SCAN supercell, relaxed in a fixed cell", "program": "dft", "known_error": "It wasn't checked against measurement; in our tests larger cells changed it by up to 0.52 eV, and may change it by more where the two atoms aren't neighbours or leave their sites."}, "notes": ["Two nearby atoms of unlike elements, from among Ir and Sb, were exchanged in a supercell of 48 atoms that repeats every 9.8 Å, and all atoms were relaxed in the fixed cell.", "The values leave out spin–orbit coupling."], "values": {"energy_to_exchange_two_nearby_atoms_eV": 3.29}, "structure": {"cell": {"a": 4.029, "c": 5.561}, "sites": [["Ir", "2a", 0, 0, 0], ["Sb", "2c", "1/3", "2/3", 0.25]], "relaxed_in": "r²SCAN", "starting_structure": "a calculated one from the Materials Project"}, "ground_state": {"method": "r²SCAN", "program": "dft", "energy_above_hull_meV_per_atom": 95, "magnetic_order": "none"}, "notes_on_the_results": {"notes": ["The cheapest pair is Ir–Sb (2.71 Å), whose exchange takes 3.29 eV.", "The mean distance to the atoms that were nearest to each site goes from 2.73 to 2.89 Å with Sb on Ir's site (3 Ir and 5 Sb, which end at 2.46 to 3.27 Å) and from 2.71 to 2.65 Å with Ir on Sb's site (1 Sb and 5 Ir, which end at 2.46 to 2.87 Å). Those atoms are each site's nearest before the swap, and needn't be so afterwards.", "A learned potential (PET-OMat) finds that Ir–Sb (2.71 Å) goes back, so DFT started that pair from the undistorted crystal. Also relaxed: Ir–Sb (4.78 Å), 0.79 eV higher; Ir–Sb (4.86 Å), 0.84 eV higher."]}, "run_times": {"this_property": ["The learned potential PET-OMat, relaxations of a supercell with an antisite pair, 2 runs (48 atoms): 22 s (1 defect position) and 26 s (2 defect positions) on 16 vCPUs.", "r²SCAN relaxation in a fixed cell, 5 runs (48 atoms, 3×3×3 k-mesh): from 63 s to 3.3 min (both of those: 4 steps) on 16 vCPUs, summing to 9.9 min.", "r²SCAN single point, 9 runs (48 atoms): from 95 s (3×3×3 k-mesh, spin-polarised) to 5.9 min (175 k-points) on 16 vCPUs, summing to 28 min.", "r²SCAN single point, 2 runs (4 atoms): 4 s (324 k-points) and 49 s (2,100 k-points) on 4 vCPUs (AMD EPYC).", "Together these used 10 vCPU-hours.", "Its runs, timed or not, include those on the perfect crystal."]}}